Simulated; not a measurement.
{"formula": "Y4SnSb2", "space_group": "I-42d", "property": "relaxed structure and formation energy", "method": {"name": "r²SCAN+rVV10", "program": "dft", "known_error": "On compounds with a large volume per atom in our tests, it missed measured formation enthalpies by 0.06 eV per atom and volumes by 1.7% on average. Its competing phases and elements may have used any of our builds. Put on one zero, their energies agreed within 0.13 meV per atom in nine of ten, but about one magnetic run in fifty ended in another state."}, "notes": ["A learned potential took the relaxation's first steps, and DFT finished it. No distortion of lower symmetry was looked for, except any that an order of spins or orbitals brings, so the crystal may be unstable against one.", "The values with spin–orbit coupling rest on a further run, with no atom moved and the spins started along c. All the others leave it out.", "The hull is built from a list of measured and predicted phases of these elements, in the same method. Most of those were relaxed by a learned potential and then loosely by DFT, which in a few left the potential's cell as it was.", "In our tests the cohesive energies of 22 transition metals missed by 0.4 eV per atom on average, and a compound carries its elements' errors in proportion.", "The states at the Fermi level are averaged over about 0.1 eV.", "The formation energy is relative to hcp Y (ferromagnetic in r²SCAN+rVV10, unlike the real metal; the moments lower that metal by about 40 meV per Y atom), grey Sn and rhombohedral Sb.", "Our list of phases has no other structure of this formula, so none was compared."], "caution": "Some of these results are doubtful; see the notes after them.", "values": {"formation_energy_eV_per_atom": -1.112, "energy_above_hull_meV_per_atom": 45, "cohesive_energy_eV_per_atom": 4.89, "band_gap_eV": 0.0, "states_at_fermi_level_per_eV_per_atom": 0.48, "unenhanced_sommerfeld_coefficient_mJ_per_K2_per_mol_of_atoms": 1.13, "density_g_per_cm3": 6.1, "volume_Å3_per_atom": 27.92, "magnetic_order": "ferromagnetic", "kind_of_order_is_decided_in_this_method": true, "net_moment_μB_per_formula_unit": 1.96, "formation_energy_with_spin_orbit_eV_per_atom": -1.113, "band_gap_with_spin_orbit_eV": 0.0, "states_at_fermi_level_with_spin_orbit_per_eV_per_atom": 0.48, "dimensions_of_bonding": 3, "is_polar": false, "nearest_neighbours_Å": {"Y–Sb": 3.07, "Y–Sn": 3.07}, "neighbours": {"Y": "2 Sn at 3.07 and 3.31 Å, 4 Sb at 3.07 to 3.32 Å and 3 Y (1 at 3.53 and 2 at 3.55 Å)", "Sn": "8 Y (4 at 3.07 and 4 at 3.31 Å)", "Sb": "8 Y at 3.07 to 3.32 Å"}, "lowest_mixture_of_other_formulas": [{"formula": "YSb", "space_group": "Fm-3m", "share_of_atoms": 0.429, "formation_energy_eV_per_atom": -1.405, "structure_is_from": "the Materials Project"}, {"formula": "Y10Sn3Sb3", "space_group": "P-62m", "share_of_atoms": 0.381, "formation_energy_eV_per_atom": -1.008, "structure_is_from": "Alexandria"}, {"formula": "Y5Sn3", "space_group": "P6_3/mcm", "share_of_atoms": 0.191, "formation_energy_eV_per_atom": -0.895, "structure_is_from": "the Materials Project"}], "energy_above_that_mixture_meV_per_atom": 45}, "structure": {"cell": {"a": 9.203, "c": 9.229}, "sites": [["Y", "16e", 0.0713, 0.1789, 0.3025], ["Sn", "4a", 0, 0, 0], ["Sb", "8d", 0.3765, 0.25, 0.125]], "relaxed_in": "r²SCAN+rVV10", "before_relaxation": {"source": "a guess, made by putting other elements into another crystal's structure, and relaxing or resizing it with learned potentials", "space_group": "I-42d", "cell": {"a": 9.233, "c": 9.234}, "sites": [["Y", "16e", 0.07, 0.1803, 0.3033], ["Sn", "4a", 0, 0, 0], ["Sb", "8d", 0.3758, 0.25, 0.125]]}}, "notes_on_the_results": {"notes": ["The relaxed crystal is itself among the listed phases, one built by analogy with a form of La₄SnSb₂.", "DFT often gives a metal weak moments that the real one lacks, so this one's may not be real."]}, "run_times": {"relaxation_and_ground_state": ["The learned potential PET-MAD, first guess at the structure, which DFT may not use (14 atoms): 13 s on 4 vCPUs (Intel Xeon).", "r²SCAN+rVV10 single point, 2 runs (14 atoms): 15 s (5×5×5 k-mesh, light settings) and 24 s (3×3×3 k-mesh, spin-polarised) on 4 vCPUs (AMD EPYC).", "r²SCAN+rVV10 single point, 11 runs: from 11 s to 41 s (both of those: 14 atoms, 5×5×5 k-mesh, spin-polarised, light settings) on 16 vCPUs, summing to 4.5 min.", "r²SCAN+rVV10 relaxation, 2 runs (14 atoms, 5×5×5 k-mesh): 16 s (5 steps) and 31 s (spin-polarised, 4 steps) on 16 vCPUs.", "r²SCAN+rVV10 single point with band energies, 3 runs (14 atoms, 256 k-points, spin-polarised): from 22 s (bands at 3 k-points) to 51 s (bands at 71 k-points) on 16 vCPUs, summing to 98 s.", "r²SCAN+rVV10 single point with density of states (14 atoms, 4×4×4 k-mesh, 8×8×8 k-mesh for the density of states, spin-polarised): 24 s on 16 vCPUs (AMD EPYC).", "r²SCAN+rVV10+SOC single point with density of states (14 atoms, 4×4×4 k-mesh, 8×8×8 k-mesh for the density of states): 76 s on 16 vCPUs (AMD EPYC).", "Together these used 2.3 vCPU-hours."]}}